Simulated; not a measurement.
{"formula": "Ag2NiGaF7", "space_group": "Imma", "property": "altermagnetism and spin splitting", "method": {"name": "r²SCAN+U (U = 2.4 eV on Ni)", "program": "dft", "known_error": "Its classing of a given order agreed with a second analysis for all 137 antiferromagnets in our tests, and r²SCAN overstated the largest splitting by 40% in the one metal that we set against photoemission (Yang et al., arXiv:2405.12575)."}, "notes": ["A mean splitting is over a k-mesh with points where symmetry allows no splitting, which in our tests made it typically 5% too low, and can hide most of a small one.", "The search can miss an order that alternates from cell to cell, which would be no altermagnet. In our tests on 166 altermagnets that such a search had put below all other sorts of order, a missed one cut that lead by over 25% in a quarter of them, and lay below the altermagnet in two.", "The remaining notes are on the crystal's structure and ground state.", "In our tests on five chlorides and bromides, the gap in r²SCAN with a U was up to 1.5 eV too narrow. We have tested no fluoride, whose gap may be several eV too narrow.", "r²SCAN+U can choose the wrong magnetic order, or give one to a crystal that really has none."], "values": {"is_altermagnet": true, "largest_spin_moment_within_a_sphere_μB": 1.75, "wave_type": "d", "mean_splitting_in_the_top_1_eV_of_filled_states_eV": 0.004, "mean_splitting_in_the_bottom_1_eV_of_empty_states_eV": 0.005, "largest_splitting_in_those_filled_states_eV": 0.045, "is_clearly_below_other_sorts_of_order": true, "best_other_order_less_best_altermagnet_meV_per_magnetic_atom": 0.5}, "structure": {"cell": {"a": 7.262, "b": 10.219, "c": 7.69}, "sites": [["Ag", "4a", 0, 0, 0], ["Ag", "4c", 0.25, 0.25, 0.25], ["Ni", "4d", 0.25, 0.25, 0.75], ["Ga", "4b", 0, 0, 0.5], ["F", "4e", 0, 0.25, 0.8535], ["F", "8h", 0, 0.0905, 0.2833], ["F", "16j", 0.1892, 0.114, 0.5714]], "relaxed_in": "r²SCAN+U (U = 2.4 eV on Ni)", "starting_structure": "a calculated one from the Materials Cloud three-dimensional crystals database, as copied in the data set Massive Atomic Diversity"}, "ground_state": {"method": "r²SCAN+U", "program": "dft", "energy_above_hull_meV_per_atom": 2, "magnetic_order": "antiferromagnetic"}, "notes_on_the_results": {"notes": ["In the calculated order, spins are opposed in all of the Ni–Ni pairs at 3.63 Å. The real crystal's pattern can be another.", "It is an altermagnet, of d-wave type. No translation or inversion takes one spin's atoms to the other's, but a twofold rotation does. So the two spins' bands are split, with a sign that changes across two surfaces through Γ. Of the orders that were searched, the best that isn't an altermagnet lies 0.5 meV per Ni higher. That compares the best order of each sort on the structure and k-points of the search's rougher runs, and so leaves out what each gains by relaxing. Some planes of its magnetic atoms lie 6.1 Å apart, and with the spins reversed in every other period across those it would be no altermagnet. With no atom moved, that order lies 0.5 meV per Ni higher. The energy that is given for the best other order counts that one too.", "The splittings leave out spin–orbit coupling, and are between each band and the same band of the other spin at its k-point. The largest splitting found in the top 1 eV of the filled states is 0.045 eV, between −0.60 and −0.56 eV from the valence top, at the zone-boundary point k = (0.5, 0, 0.5). Bands are paired in order of energy, which understates a splitting where they cross. Here k is in the reciprocal axes of the conventional cell."]}, "run_times": {"this_property": ["r²SCAN+U single point, 2 runs (spin-polarised): 17 s (22 atoms, 48 k-points) and 69 s (44 atoms, 24 k-points) on 16 vCPUs (AMD EPYC)."]}}